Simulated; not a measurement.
{"formula": "C5H3CuN5O2", "space_group": "C2/c", "property": "effective masses", "method": {"name": "r²SCAN+rVV10 without spin–orbit coupling or phonons, as the bare bands' conductivity masses, averaged over each edge's carriers at 300 K", "program": "The DFT code and BoltzTraP2 26.3.1"}, "notes": ["The layers lie in the ab plane.", "A carrier's mass is the harmonic mean over directions.", "The distance to the next band is the least at one k-point, among the states within 0.1 eV of the edge.", "The moments are held in their order, which a real crystal may have lost at 300 K. Another order, even of nearly the same energy, can halve or double a heavy mass.", "Values are capped at 50 mₑ. A heavier mass is only rough, and the interpolation's noise can make it far too light.", "The remaining notes are on the crystal's structure and ground state.", "r²SCAN makes azides too stable beside N₂. So an azide can seem stable though the real one would release energy by giving off N₂.", "Without a U, the gap in r²SCAN+rVV10 of a compound with moments on an open d shell can be several times too narrow.", "r²SCAN+rVV10 can choose the wrong magnetic order, or give one to a crystal that really has none."], "caution": "Some of these results are doubtful; see the notes after them.", "structure": {"cell": {"a": 9.862, "b": 11.284, "c": 12.748, "beta": 99.28}, "sites": [["Cu", "4e", 0, 0.1054, 0.25], ["Cu", "4e", 0, 0.8224, 0.25], ["C", "8f", 0.0441, 0.2877, 0.0858], ["C", "8f", 0.1237, 0.3661, 0.0384], ["C", "8f", 0.2113, 0.3156, 0.683], ["C", "8f", 0.2293, 0.2453, 0.2135], ["C", "8f", 0.2609, 0.3773, 0.0825], ["O", "8f", 0.0863, 0.2953, 0.6503], ["O", "8f", 0.2083, 0.1232, 0.3601], ["N", "8f", 0.0599, 0.0232, 0.6579], ["N", "8f", 0.0978, 0.2283, 0.1738], ["N", "8f", 0.1796, 0.0283, 0.6495], ["N", "8f", 0.1869, 0.1844, 0.8306], ["N", "8f", 0.2059, 0.4631, 0.3579], ["H", "8f", 0.0628, 0.2712, 0.4459], ["H", "8f", 0.0809, 0.4141, 0.9675], ["H", "8f", 0.1687, 0.0647, 0.9498]], "relaxed_in": "r²SCAN+rVV10", "starting_structure": "a measured one from the Crystallography Open Database"}, "values": {"electron_mass_mₑ": 45, "electron_masses_by_direction_mₑ": {"along a": 15, "along b": "over 50", "normal to the ab plane": "over 50"}, "electron_mass_within_layers_mₑ": 30, "electron_density_of_states_mass_mₑ": 16, "effective_density_of_conduction_states_at_300_K_per_cm3": 1.6e+21, "distance_to_the_next_conduction_band_of_its_spin_eV": 0.0, "hole_mass_mₑ": 22, "hole_masses_by_direction_mₑ": {"along a": 7.3, "along b": "over 50", "normal to the ab plane": "over 50"}, "hole_mass_within_layers_mₑ": 15, "hole_density_of_states_mass_mₑ": 13, "effective_density_of_valence_states_at_300_K_per_cm3": 1.2e+21, "distance_to_the_next_valence_band_of_its_spin_eV": 0.0}, "ground_state": {"method": "r²SCAN+rVV10", "program": "dft", "energy_above_hull_meV_per_atom": 315, "magnetic_order": "antiferromagnetic"}, "notes_on_the_results": {"notes": ["Electrons: 14.9 mₑ along a, 3500 along b and 7500 normal to the ab plane, with a harmonic mean of 44.6. Within the layers the mass runs from 14.9 mₑ along a to 3500 along b, with a harmonic mean of 29.8, or 23.0 with the heavier counted as 50. Their density-of-states mass, with all bands and valleys, is 15.8 mₑ. Two bands of one spin meet at the edge, to within 5 meV.", "Holes: 7.33 mₑ along a, 970 along b and 1400 normal to the ab plane, with a harmonic mean of 21.7. Within the layers the mass runs from 7.33 mₑ along a to 970 along b, with a harmonic mean of 14.6, or 12.8 with the heavier counted as 50. Their density-of-states mass, with all bands and valleys, is 13.5 mₑ. At the edge's own wavevector, the next band of its spin lies 0.01 eV lower. Among the states within 0.1 eV of the edge, that vertical distance falls to zero.", "The gap of these bands, 0.85 eV, is well under HSE06's, 2.96, but HSE06 can overstate the gaps of such compounds, so either may be the nearer.", "The magnetic cell is twice as large as the crystal's primitive cell. That folds the bands, so the next band can be the same one, brought from another wavevector.", "The remaining notes are on the crystal's structure and ground state.", "Its volume ends 6% smaller than in the measured structure from which it began. The calculation leaves out thermal and zero-point expansion."], "on_the_method": {"known_error": "We have no test on magnets or on bands as narrow as its electrons' and holes', whose masses depend strongly on the functional, and whose real carriers often hop as small polarons."}}, "run_times": {"this_property": ["r²SCAN+rVV10 single point with band energies, 6 runs (128 atoms, 36 k-points, spin-polarised): from 98 s (bands at 25 k-points) to 9.1 min (bands at 160 k-points) on 16 vCPUs (AMD EPYC), summing to 35 min.", "BoltzTraP2, band interpolation and Boltzmann transport (128 atoms, 20 bands, 22 irreducible k-points): 3 s on 4 vCPUs (AMD EPYC).", "Together these used 9.4 vCPU-hours."]}}